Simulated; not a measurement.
{"formula": "BiSb2", "space_group": "P-3m1", "property": "electric field gradients and quadrupole couplings", "method": {"name": "r²SCAN+rVV10", "program": "dft", "known_error": "In our tests on 74 crystals, 83 quadrupole couplings of various elements lay typically 10% from the measured ones, and within 25% four times in five, though small ones can be far off."}, "notes": ["The gradients are for atoms at rest. Vzz is the tensor's principal value of largest size. A coupling is the size of eQVzz/h, for the isotope's tabulated quadrupole moment Q (Stone, IAEA, INDC(NDS)-0833, 2021, and for Bi arXiv:2503.19488). A site's number counts its element's sites in the structure's order. The gradients are calculated with harder PAW data than usual, which can change the gradients at elements other than Bi by about a tenth.", "Spin–orbit coupling is left out, which can move the gradients at and beside Bi and Sb. In our tests it moved some heavy elements' by next to nothing, and Bi's in Bi₂Se₃ by over half."], "caution": "The crystal's structure or ground state is in some doubt; see the notes after the results.", "structure": {"cell": {"a": 4.391, "c": 23.262}, "sites": [["Bi", "2c", 0, 0, 0.1154], ["Bi", "2d", "1/3", "2/3", 0.4447], ["Sb", "2c", 0, 0, 0.3769], ["Sb", "2d", "1/3", "2/3", 0.2183], ["Sb", "2d", "1/3", "2/3", 0.718], ["Sb", "2d", "1/3", "2/3", 0.9526]], "relaxed_in": "r²SCAN+rVV10", "starting_structure": "a calculated one, made by putting other elements into a structure from the Materials Project or the Crystallography Open Database and relaxing it with the learned potential PET-OMat"}, "values": {"sites": {"Bi1": {"Vzz_1e21_V_per_m2": -6.15, "asymmetry": 0.0, "Vzz_axis": "along c", "isotope": "209Bi", "quadrupole_coupling_size_MHz": 62.8, "highest_NQR_line_MHz": 10.5}, "Bi2": {"Vzz_1e21_V_per_m2": -10.5, "asymmetry": 0.0, "Vzz_axis": "along c", "isotope": "209Bi", "quadrupole_coupling_size_MHz": 107, "highest_NQR_line_MHz": 17.8}, "Sb1": {"Vzz_1e21_V_per_m2": -4.79, "asymmetry": 0.0, "isotope": "121Sb", "quadrupole_coupling_size_MHz": 62.9, "highest_NQR_line_MHz": 18.9}, "Sb2": {"Vzz_1e21_V_per_m2": -8.65, "asymmetry": 0.0, "isotope": "121Sb", "quadrupole_coupling_size_MHz": 114, "highest_NQR_line_MHz": 34.1}, "Sb3": {"Vzz_1e21_V_per_m2": -6.92, "asymmetry": 0.0, "isotope": "121Sb", "quadrupole_coupling_size_MHz": 90.9, "highest_NQR_line_MHz": 27.3}, "Sb4": {"Vzz_1e21_V_per_m2": -3.34, "asymmetry": 0.0, "isotope": "121Sb", "quadrupole_coupling_size_MHz": 43.9, "highest_NQR_line_MHz": 13.2}}}, "ground_state": {"method": "r²SCAN+rVV10", "program": "dft", "energy_above_hull_meV_per_atom": 13, "magnetic_order": "none"}, "notes_on_the_results": {"notes": ["By Löwdin's projections, Bi1's p orbital along the axis of Vzz holds 1.06 electrons, and the two across it 1.00 each on average; Bi2's p orbital along the axis of Vzz holds 1.08 electrons, and the two across it 1.00 each on average. These counts move charge from anions to cations, so they compare only between sites with like neighbours, and to about 0.03 electron. In our tests an imbalance of under 0.2 electron followed the gradient poorly.", "At Sb1, Sb2, Sb3 and Sb4, a coarser mesh of k-points may change the gradient by up to a quarter, or by 0.04 × 10²¹ V/m² where it is small.", "The remaining notes are on the crystal's structure and ground state.", "Another structure of this formula, one built by analogy with a form of Y₃Bi₂Sb, in space group Cm, lies 5 meV per atom below the crystal."]}, "run_times": {"this_property": ["r²SCAN+rVV10 single point with electric field gradients, 2 runs (12 atoms, 800 eV cutoff): 23 s (288 k-points) and 44 s (576 k-points) on 16 vCPUs (AMD EPYC).", "r²SCAN+rVV10 single point (12 atoms, 288 k-points): 16 s on 16 vCPUs (Intel Xeon).", "Together these used 22 vCPU-minutes."]}}